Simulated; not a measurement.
{"formula": "Cs2S3", "space_group": "Cmc2_1", "property": "Raman spectrum", "method": {"name": "harmonic modes at Γ, from force constants by displacements in r²SCAN+rVV10, and Born charges and Raman tensors by perturbation theory in r²SCAN, with Placzek's formula for a powder's areas at 532 nm and 300 K, off resonance", "program": "The DFT code, with our own scripts for the modes, their symmetries and their areas", "known_error": "In our tests on 40 insulators, half of 110 measured Raman lines were met within 1.4%, and nine in ten within 7%; the line of largest area was the one that is measured strongest in 8 of 10 crystals (whose spectra we took from memory), and no efficiency was set against a measured one."}, "notes": ["Strongest means of largest area. Widths aren't calculated, and a narrow line may stand taller.", "Only a few kinds of bond are examined in naming a mode's motion, so it may also stretch others.", "Polar modes are given at their transverse frequencies, with only the Raman area that is scattered within about 15 cm⁻¹ of those. Their longitudinal and oblique waves scatter at other frequencies, and are left out of the lines, the total and the shares.", "Stability away from Γ wasn't calculated.", "The remaining notes are on the crystal's structure and ground state.", "The gap in r²SCAN+rVV10 is typically 20 to 30% too narrow, by our tests."], "caution": "Some of these results are doubtful; see the notes after them.", "values": {"lines_allowed_by_symmetry": 27, "strongest_line_cm-1": 465, "strongest_line_percent_of_area": 31, "strongest_line_efficiency_1e-9_per_cm_per_sr": 530, "total_efficiency_1e-9_per_cm_per_sr": 1700, "lines": [{"frequency_cm-1": 30, "symmetry": "B1", "area_percent_of_strongest": null, "kinetic_energy_and_motion": "Cs 72%, S 28%"}, {"frequency_cm-1": 32, "symmetry": "A2", "area_percent_of_strongest": null, "kinetic_energy_and_motion": "Cs 79%, S 21%"}, {"frequency_cm-1": 34, "symmetry": "A1", "area_percent_of_strongest": null, "kinetic_energy_and_motion": "Cs 78%, S 22%"}, {"frequency_cm-1": 44, "symmetry": "A2", "area_percent_of_strongest": null, "kinetic_energy_and_motion": "Cs 90%"}, {"frequency_cm-1": 58, "symmetry": "A1", "area_percent_of_strongest": 6, "kinetic_energy_and_motion": "Cs 100%"}, {"frequency_cm-1": 60, "symmetry": "B2", "area_percent_of_strongest": 7, "kinetic_energy_and_motion": "Cs 97%"}, {"frequency_cm-1": 64, "symmetry": "A1", "area_percent_of_strongest": 5, "kinetic_energy_and_motion": "Cs 90%"}, {"frequency_cm-1": 67, "symmetry": "B2", "area_percent_of_strongest": "<1", "kinetic_energy_and_motion": "Cs 91%"}, {"frequency_cm-1": 67, "symmetry": "B1", "area_percent_of_strongest": "<1", "kinetic_energy_and_motion": "S 68%, Cs 32%"}, {"frequency_cm-1": 68, "symmetry": "B2", "area_percent_of_strongest": 6, "kinetic_energy_and_motion": "Cs 97%"}, {"frequency_cm-1": 72, "symmetry": "A2", "area_percent_of_strongest": 2, "kinetic_energy_and_motion": "S 82%, Cs 18%; shifts S₃ groups"}, {"frequency_cm-1": 98, "symmetry": "A1", "area_percent_of_strongest": 3, "kinetic_energy_and_motion": "S 72%, Cs 28%; shifts S₃ groups"}, {"frequency_cm-1": 107, "symmetry": "B2", "area_percent_of_strongest": 6, "kinetic_energy_and_motion": "S 91%; shifts S₃ groups"}, {"frequency_cm-1": 117, "symmetry": "A2", "area_percent_of_strongest": 6, "kinetic_energy_and_motion": "S 94%; turns S₃ groups"}, {"frequency_cm-1": 118, "symmetry": "B1", "area_percent_of_strongest": 11, "kinetic_energy_and_motion": "S 91%; turns S₃ groups"}, {"frequency_cm-1": 132, "symmetry": "A1", "area_percent_of_strongest": 3, "kinetic_energy_and_motion": "S 70%, Cs 30%; shifts S₃ groups"}, {"frequency_cm-1": 133, "symmetry": "B2", "area_percent_of_strongest": 2, "kinetic_energy_and_motion": "S 70%, Cs 30%; shifts S₃ groups"}, {"frequency_cm-1": 142, "symmetry": "A2", "area_percent_of_strongest": 15, "kinetic_energy_and_motion": "S 93%; turns S₃ groups"}, {"frequency_cm-1": 145, "symmetry": "B1", "area_percent_of_strongest": 11, "kinetic_energy_and_motion": "S 86%; turns S₃ groups"}, {"frequency_cm-1": 165, "symmetry": "A1", "area_percent_of_strongest": 7, "kinetic_energy_and_motion": "S 99%; turns S₃ groups"}, {"frequency_cm-1": 177, "symmetry": "B2", "area_percent_of_strongest": 3, "kinetic_energy_and_motion": "S 98%; turns S₃ groups"}, {"frequency_cm-1": 236, "symmetry": "B2", "area_percent_of_strongest": 3, "kinetic_energy_and_motion": "S 99%; bends S₃ groups"}, {"frequency_cm-1": 237, "symmetry": "A1", "area_percent_of_strongest": 48, "kinetic_energy_and_motion": "S 99%; bends S₃ groups"}, {"frequency_cm-1": 448, "symmetry": "B1", "area_percent_of_strongest": 57, "kinetic_energy_and_motion": "S 100%; stretches S–S antisymmetrically"}, {"frequency_cm-1": 450, "symmetry": "A2", "area_percent_of_strongest": 5, "kinetic_energy_and_motion": "S 100%; stretches S–S antisymmetrically"}, {"frequency_cm-1": 462, "symmetry": "B2", "area_percent_of_strongest": 18, "kinetic_energy_and_motion": "S 100%; stretches S–S symmetrically"}, {"frequency_cm-1": 465, "symmetry": "A1", "area_percent_of_strongest": 100, "kinetic_energy_and_motion": "S 100%; stretches S–S symmetrically"}], "optical_modes_by_where_symmetry_allows_them": {"Raman": "6A2", "Raman and infrared": "8A1 + 5B1 + 8B2"}, "mean_electronic_permittivity": 3.7}, "structure": {"cell": {"a": 7.619, "b": 11.006, "c": 7.957}, "sites": [["Cs", "4a", 0, 0.0704, 0], ["Cs", "4a", 0, 0.3983, 0.7738], ["S", "4a", 0, 0.2938, 0.3053], ["S", "8b", 0.2204, 0.3346, 0.1599]], "relaxed_in": "r²SCAN+rVV10", "starting_structure": "a measured one from the Crystallography Open Database"}, "ground_state": {"method": "r²SCAN+rVV10", "program": "dft", "energy_above_hull_meV_per_atom": 0, "magnetic_order": "none"}, "notes_on_the_results": {"notes": ["Its lines under 50 cm⁻¹ aren't counted among the strongest, in the shares or in the efficiencies. They lie close to the laser's own line, and their areas go nearly as the inverse square of an unsure frequency. As calculated, and in percent of the strongest line above 50 cm⁻¹, those areas are under 1 at 30, 19 at 32, 23 at 34 and under 1 at 44 cm⁻¹.", "In the vibration at 465 cm⁻¹, with the largest move of an atom taken as 0.1 Å, the first-order changes of length include +0.14 Å for S–S (2.09 Å long) and −0.08 to +0.04 Å for Cs–S (3.40 to 3.90 Å long, and changing most at 3.90).", "For the three strongest lines above 50 cm⁻¹, the sites with at least 15% of the kinetic energy are: S2 (54%) and S1 (46%) in the A1 line at 465 cm⁻¹; S1 (56%) and S2 (44%) in the B1 line at 448 cm⁻¹; S2 (85%) in the A1 line at 237 cm⁻¹. An element's sites are numbered in the structure's order.", "With a least direct gap of only 1.67 eV in r²SCAN+rVV10, the Raman strengths are rough, and in our test a gap of 1.2 eV gave ZnO the wrong strongest line. They grow fast as a gap narrows, so any error in the gap shows in them, and a laser of 2.33 eV that is near the real gap, or above it, gives other strengths, by resonance."]}, "run_times": {"this_property": ["r²SCAN+rVV10 finite-difference Γ-point phonons with their ground state (10 atoms, 48 k-points): 1.7 min on 4 vCPUs (AMD EPYC 9R45).", "r²SCAN DFPT permittivity and Born charges with their ground state (10 atoms, 48 k-points, further k-points of its own for the field's response): 23 s on 16 vCPUs (AMD EPYC).", "r²SCAN DFPT Raman tensors and χ⁽²⁾ with their ground state (10 atoms, 48 k-points, 100-point k-mesh for the density and further k-points of its own for the field's response): 8 s on one H100 GPU.", "Together these used 13 vCPU-minutes and 8 s of an H100."]}}